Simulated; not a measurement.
{"formula": "RuGa2", "space_group": "Fddd", "property": "relaxed structure and ground state", "method": {"name": "AM05", "program": "VASP 6.6.1", "in_general": "The crystal is relaxed with density functional theory in VASP, a plane-wave PAW code, using AM05, a GGA functional, with spin. DFT starts from a learned potential's guess (PET-MAD or PET-OMat) where that lies near the starting structure, and from the starting structure too where the guess goes far. A few collinear magnetic orders are tried wherever a moment survives, and the relaxation keeps the starting symmetry unless such an order lowers it. All this is at 0 K, for perfectly ordered crystals, without zero-point energy, spin–orbit coupling, a Hubbard U or long-range dispersion forces. VASP gives the energies, forces and stresses, and our own optimiser moves the atoms and the cell, with the stress corrected for the finite cutoff."}, "values": {"volume_Å3_per_atom": 13.8, "density_g_per_cm3": 9.64, "formation_energy_eV_per_atom": -0.452, "band_gap_eV": 0.14, "least_direct_gap_eV": 1.0, "magnetic_order": "none"}, "structure": {"origin_choice": 2, "cell": {"a": 4.712, "b": 8.118, "c": 8.661}, "sites": [["Ru", "8a", 0.125, 0.125, 0.125], ["Ga", "16f", 0.125, 0.4557, 0.125]], "relaxed_in": "AM05", "starting_structure": "a calculated one from the Materials Project", "before_relaxation": {"space_group": "Fddd", "origin_choice": 2, "cell": {"a": 4.727, "b": 8.189, "c": 8.69}, "sites": [["Ru", "8a", 0.125, 0.125, 0.125], ["Ga", "16f", 0.125, 0.4559, 0.125]]}}, "notes_on_the_results": {"notes": ["Relaxed RuGa₂: space group Fddd, 6 atoms in the primitive cell, 13.80 Å³ per atom, 9.64 g/cm³", "Neighbours: Ru has 10 Ga (4 at 2.55, 2 at 2.68 and 4 at 2.73 Å) and 4 Ru at 3.19 Å. Ga has 5 Ru (2 at 2.55, 1 at 2.68 and 2 at 2.73 Å) and 5 Ga (2 at 2.57, 2 at 2.70 and 1 at 2.75 Å).", "Formation energy: −0.452 eV per atom, from hcp Ru (space group P6_3/mmc) and α-Ga (space group Cmce).", "Magnetism: no moments survive from a start with parallel spins.", "Band gap (AM05): 0.14 eV, indirect, from Γ to a point near k = (0.66, 0, 0). The least direct gap is 1.00 eV, at a point near k = (0, 0, 0.55). Here k is in the reciprocal axes of the conventional cell."]}, "run_times": {"this_calculation": ["VASP, AM05 single point, 3 runs (6 atoms): from 24 s (63 k-points, spin-polarised, light settings) to 33 s (256 k-points) on 16 vCPUs (AMD EPYC), summing to 89 s.", "The learned potential PET-OMat, finite-difference Hessian to precondition DFT's relaxation, 2 runs (6 atoms): 9 to 12 s each on 4 vCPUs (AMD EPYC).", "VASP, AM05 relaxation, 2 runs (6 atoms, 3 steps): 53 s (5×5×5 k-mesh) and 90 s (240 k-points) on 16 vCPUs (AMD EPYC).", "VASP, AM05 single point with band energies (6 atoms, 240 k-points, bands at 300 k-points): 70 s on 16 vCPUs (Intel Xeon).", "Together these used 82 vCPU-minutes."]}}